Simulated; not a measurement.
{"material": "amorphous Y₀.₇Zr₀.₃O₁.₆₅ on 4H-SiC", "family": "amorphous insulators on GaN and silicon carbide", "design": {"channel": "4H-SiC", "host": "Y", "guest": "Zr", "share": 0.3, "nitrogen": 0}, "what": "one periodic stack of amorphous Y₀.₇Zr₀.₃O₁.₆₅ and 4H-SiC(0001), with two interfaces", "formula": "Y24Zr10C120H24O68Si120", "method": "Quenched from the melt with the learned potential PET-MAD, and partly relaxed in r²SCAN with the channel's inner planes held. The barriers use this stack's line-up, HSE06 edges for the channel, and dielectric-dependent PBE0 edges for the vibrating glass. The channel is two mirrored halves, whose backs are capped with hydrogen and face each other across a gap.", "check_against_measurements": {"summary": "Barriers for holes were compared with 18 photoemission values from three groups, mostly of simple oxides on GaN. A change of insulator within one group's values was 0.63 eV off, against 1.03 eV for predicting no change, but among the metal oxides alone it was hardly better than predicting no change. Barriers for electrons failed the same check (1.6 eV off, no better than no change), and oxynitrides, the interface's own dipole and the other properties are unchecked.", "properties": {"barrier for holes": {"bar": "missed, with an error in a change of 0.63 eV, where 0.5 was allowed and predicting no change gives 1.03", "least_change_taken_as_resolved": "0.65 eV"}}, "failed": {"barrier for electrons": "an error in a change of 1.63 eV, against a bar of 0.50 and 1.60 for predicting no change"}}, "known_limit": "Against 12 measured cases on GaN and SiC, ten of this method's conduction edges were within about 0.8 eV, as often high as low. MgO's was about 3 eV too low, and that of an oxide of Al and Ti 1.5 eV too high. So a change in the barrier for electrons between insulators was no better than predicting none.", "caveats": ["By our own rule, a cell is partly crystallised if its cations' strongest Bragg peak is over half a perfect crystal's. Glassy ones have 0.15 to 0.4 of it, and some lie between.", "The hybrid's gaps of these glasses can miss those of real films by about 2 eV either way. Silica's is 9.9 eV against a measured 8.9 (Afanas'ev and Stesmans, 2000), and MgO's barriers on GaN are 2.3 eV for holes and 0.1 for electrons, against a measured 1.2 and 2.8 (Supardan and colleagues, 2019)."], "caution": "Some of these results are doubtful; see the notes after them.", "quench_ps": 13.8, "partly_crystallised": false, "strongest_bragg_peak_of_the_cations": 0.286, "barriers_ev": {"electrons": 0.296, "holes": 2.599}, "r2scan_gap_at_one_k_point_ev": 2.68, "largest_force_left_ev_angstrom": 0.093, "structure_from_learned_potential": {"lattice_angstrom": [[9.228, 5.328, 0.0], [-9.228, 5.328, 0.0], [0.0, 0.0, 44.658]], "sites_fractional": [["Si", 0.0097, 0.5066, 0.612], ["Si", 0.1664, 0.8344, 0.6131], ["Si", 0.0014, 0.0033, 0.6149], ["Si", 0.1674, 0.3327, 0.6121], ["Si", 0.3374, 0.6758, 0.6132], ["Si", 0.3309, 0.1606, 0.6131], ["Si", 0.4978, 0.504, 0.6143], ["Si", 0.6691, 0.8398, 0.6156], ["Si", 0.5062, 0.0075, 0.6118], ["Si", 0.671, 0.3386, 0.614], ["Si", 0.8314, 0.6702, 0.6158], ["Si", 0.8383, 0.1754, 0.6134], ["C", 0.1708, 0.6728, 0.5984], ["C", 0.3344, 0.9989, 0.5986], ["C", 0.1676, 0.1659, 0.5992], ["C", 0.3335, 0.5037, 0.5997], ["C", 0.5056, 0.8394, 0.5994], ["C", 0.4999, 0.335, 0.6012], ["C", 0.666, 0.6701, 0.6009], ["C", 0.8355, 0.0048, 0.6007], ["C", 0.6718, 0.1742, 0.5989], ["C", 0.8372, 0.5055, 0.6006], ["C", 0.9988, 0.8352, 0.6006], ["C", 0.0035, 0.3369, 0.5984], ["Si", 0.1674, 0.6679, 0.5567], ["Si", 0.3331, 0.9994, 0.5568], ["Si", 0.1664, 0.166, 0.5571], ["Si", 0.3335, 0.5007, 0.5574], ["Si", 0.5012, 0.8342, 0.5573], ["Si", 0.4999, 0.3337, 0.5578], ["Si", 0.6665, 0.6675, 0.558], ["Si", 0.8335, 0.0005, 0.5579], ["Si", 0.6678, 0.1682, 0.557], ["Si", 0.8338, 0.5012, 0.5577], ["Si", 0.9993, 0.8334, 0.5578], ["Si", 0.0003, 0.3336, 0.5567], ["C", 0.1667, 0.5, 0.5433], ["C", 0.3333, 0.8333, 0.5433], ["C", 0.1667, 1.0, 0.5433], ["C", 0.3333, 0.3333, 0.5433], ["C", 0.5, 0.6667, 0.5433], ["C", 0.5, 0.1667, 0.5433], ["C", 0.6667, 0.5, 0.5433], ["C", 0.8333, 0.8333, 0.5433], ["C", 0.6667, 1.0, 0.5433], ["C", 0.8333, 0.3333, 0.5433], ["C", 0.0, 0.6667, 0.5433], ["C", 0.0, 0.1667, 0.5433], ["Si", 0.1667, 0.5, 0.5009], ["Si", 0.3333, 0.8333, 0.5009], ["Si", 0.1667, 1.0, 0.5009], ["Si", 0.3333, 0.3333, 0.5009], ["Si", 0.5, 0.6667, 0.5009], ["Si", 0.5, 0.1667, 0.5009], ["Si", 0.6667, 0.5, 0.5009], ["Si", 0.8333, 0.8333, 0.5009], ["Si", 0.6667, 1.0, 0.5009], ["Si", 0.8333, 0.3333, 0.5009], ["Si", 0.0, 0.6667, 0.5009], ["Si", 0.0, 0.1667, 0.5009], ["C", 0.1667, 0.6667, 0.4868], ["C", 0.3333, 0.0, 0.4868], ["C", 0.1667, 0.1667, 0.4868], ["C", 0.3333, 0.5, 0.4868], ["C", 0.5, 0.8333, 0.4868], ["C", 0.5, 0.3333, 0.4868], ["C", 0.6667, 0.6667, 0.4868], ["C", 0.8333, 0.0, 0.4868], ["C", 0.6667, 0.1667, 0.4868], ["C", 0.8333, 0.5, 0.4868], ["C", 0.0, 0.8333, 0.4868], ["C", 0.0, 0.3333, 0.4868], ["Si", 0.1667, 0.6667, 0.4445], ["Si", 0.3333, 0.0, 0.4445], ["Si", 0.1667, 0.1667, 0.4445], ["Si", 0.3333, 0.5, 0.4445], ["Si", 0.5, 0.8333, 0.4445], ["Si", 0.5, 0.3333, 0.4445], ["Si", 0.6667, 0.6667, 0.4445], ["Si", 0.8333, 0.0, 0.4445], ["Si", 0.6667, 0.1667, 0.4445], ["Si", 0.8333, 0.5, 0.4445], ["Si", 0.0, 0.8333, 0.4445], ["Si", 0.0, 0.3333, 0.4445], ["C", 1.0, 0.5, 0.4305], ["C", 0.1667, 0.8333, 0.4305], ["C", 0.0, 0.0, 0.4305], ["C", 0.1667, 0.3333, 0.4305], ["C", 0.3333, 0.6667, 0.4305], ["C", 0.3333, 0.1667, 0.4305], ["C", 0.5, 0.5, 0.4305], ["C", 0.6667, 0.8333, 0.4305], ["C", 0.5, 1.0, 0.4305], ["C", 0.6667, 0.3333, 0.4305], ["C", 0.8333, 0.6667, 0.4305], ["C", 0.8333, 0.1667, 0.4305], ["Si", 1.0, 0.5, 0.3881], ["Si", 0.1667, 0.8333, 0.3881], ["Si", 0.0, 0.0, 0.3881], ["Si", 0.1667, 0.3333, 0.3881], ["Si", 0.3333, 0.6667, 0.3881], ["Si", 0.3333, 0.1667, 0.3881], ["Si", 0.5, 0.5, 0.3881], ["Si", 0.6667, 0.8333, 0.3881], ["Si", 0.5, 1.0, 0.3881], ["Si", 0.6667, 0.3333, 0.3881], ["Si", 0.8333, 0.6667, 0.3881], ["Si", 0.8333, 0.1667, 0.3881], ["C", 0.1667, 0.6667, 0.374], ["C", 0.3333, 0.0, 0.374], ["C", 0.1667, 0.1667, 0.374], ["C", 0.3333, 0.5, 0.374], ["C", 0.5, 0.8333, 0.374], ["C", 0.5, 0.3333, 0.374], ["C", 0.6667, 0.6667, 0.374], ["C", 0.8333, 0.0, 0.374], ["C", 0.6667, 0.1667, 0.374], ["C", 0.8333, 0.5, 0.374], ["C", 0.0, 0.8333, 0.374], ["C", 0.0, 0.3333, 0.374], ["H", 0.1667, 0.6667, 0.35], ["H", 0.3333, 0.0, 0.35], ["H", 0.1667, 0.1667, 0.35], ["H", 0.3333, 0.5, 0.35], ["H", 0.5, 0.8333, 0.35], ["H", 0.5, 0.3333, 0.35], ["H", 0.6667, 0.6667, 0.35], ["H", 0.8333, 0.0, 0.35], ["H", 0.6667, 0.1667, 0.35], ["H", 0.8333, 0.5, 0.35], ["H", 0.0, 0.8333, 0.35], ["H", 0.0, 0.3333, 0.35], ["Si", 0.9971, 0.4982, 0.9993], ["Si", 0.1676, 0.8354, 0.0012], ["Si", 0.0008, 0.0056, 0.0019], ["Si", 0.1612, 0.3336, 0.0], ["Si", 0.3351, 0.6704, 0.9996], ["Si", 0.3303, 0.1698, 0.9996], ["Si", 0.4926, 0.4987, 0.9995], ["Si", 0.6714, 0.8335, 0.9998], ["Si", 0.5006, 0.0057, 0.9988], ["Si", 0.6649, 0.3406, 0.9978], ["Si", 0.8385, 0.6712, 0.9987], ["Si", 0.829, 0.1686, 0.0011], ["C", 0.1665, 0.6674, 0.0137], ["C", 0.3339, 0.0035, 0.0135], ["C", 0.1669, 0.1703, 0.0148], ["C", 0.3297, 0.5016, 0.0137], ["C", 0.5032, 0.838, 0.0129], ["C", 0.4972, 0.335, 0.0135], ["C", 0.6658, 0.6643, 0.0131], ["C", 0.8324, 0.0018, 0.0146], ["C", 0.6637, 0.172, 0.0133], ["C", 0.8327, 0.5025, 0.0132], ["C", 0.0013, 0.8373, 0.0142], ["C", 0.9967, 0.3334, 0.0145], ["Si", 0.1666, 0.6664, 0.0562], ["Si", 0.3339, 0.0009, 0.0562], ["Si", 0.1671, 0.1676, 0.0567], ["Si", 0.3327, 0.5003, 0.0562], ["Si", 0.5007, 0.8344, 0.0558], ["Si", 0.4997, 0.3337, 0.056], ["Si", 0.6664, 0.6657, 0.0559], ["Si", 0.8329, 0.0002, 0.0567], ["Si", 0.6659, 0.1679, 0.056], ["Si", 0.8328, 0.5001, 0.0558], ["Si", 0.9999, 0.8336, 0.0566], ["Si", 0.9995, 0.3335, 0.0565], ["C", 0.1667, 0.5, 0.0704], ["C", 0.3333, 0.8333, 0.0704], ["C", 0.1667, 1.0, 0.0704], ["C", 0.3333, 0.3333, 0.0704], ["C", 0.5, 0.6667, 0.0704], ["C", 0.5, 0.1667, 0.0704], ["C", 0.6667, 0.5, 0.0704], ["C", 0.8333, 0.8333, 0.0704], ["C", 0.6667, 1.0, 0.0704], ["C", 0.8333, 0.3333, 0.0704], ["C", 0.0, 0.6667, 0.0704], ["C", 0.0, 0.1667, 0.0704], ["Si", 0.1667, 0.5, 0.1128], ["Si", 0.3333, 0.8333, 0.1128], ["Si", 0.1667, 1.0, 0.1128], ["Si", 0.3333, 0.3333, 0.1128], ["Si", 0.5, 0.6667, 0.1128], ["Si", 0.5, 0.1667, 0.1128], ["Si", 0.6667, 0.5, 0.1128], ["Si", 0.8333, 0.8333, 0.1128], ["Si", 0.6667, 1.0, 0.1128], ["Si", 0.8333, 0.3333, 0.1128], ["Si", 0.0, 0.6667, 0.1128], ["Si", 0.0, 0.1667, 0.1128], ["C", 0.1667, 0.6667, 0.1269], ["C", 0.3333, 0.0, 0.1269], ["C", 0.1667, 0.1667, 0.1269], ["C", 0.3333, 0.5, 0.1269], ["C", 0.5, 0.8333, 0.1269], ["C", 0.5, 0.3333, 0.1269], ["C", 0.6667, 0.6667, 0.1269], ["C", 0.8333, 0.0, 0.1269], ["C", 0.6667, 0.1667, 0.1269], ["C", 0.8333, 0.5, 0.1269], ["C", 0.0, 0.8333, 0.1269], ["C", 0.0, 0.3333, 0.1269], ["Si", 0.1667, 0.6667, 0.1692], ["Si", 0.3333, 0.0, 0.1692], ["Si", 0.1667, 0.1667, 0.1692], ["Si", 0.3333, 0.5, 0.1692], ["Si", 0.5, 0.8333, 0.1692], ["Si", 0.5, 0.3333, 0.1692], ["Si", 0.6667, 0.6667, 0.1692], ["Si", 0.8333, 0.0, 0.1692], ["Si", 0.6667, 0.1667, 0.1692], ["Si", 0.8333, 0.5, 0.1692], ["Si", 0.0, 0.8333, 0.1692], ["Si", 0.0, 0.3333, 0.1692], ["C", 1.0, 0.5, 0.1831], ["C", 0.1667, 0.8333, 0.1831], ["C", 0.0, 0.0, 0.1831], ["C", 0.1667, 0.3333, 0.1831], ["C", 0.3333, 0.6667, 0.1831], ["C", 0.3333, 0.1667, 0.1831], ["C", 0.5, 0.5, 0.1831], ["C", 0.6667, 0.8333, 0.1831], ["C", 0.5, 1.0, 0.1831], ["C", 0.6667, 0.3333, 0.1831], ["C", 0.8333, 0.6667, 0.1831], ["C", 0.8333, 0.1667, 0.1831], ["Si", 1.0, 0.5, 0.2255], ["Si", 0.1667, 0.8333, 0.2255], ["Si", 0.0, 0.0, 0.2255], ["Si", 0.1667, 0.3333, 0.2255], ["Si", 0.3333, 0.6667, 0.2255], ["Si", 0.3333, 0.1667, 0.2255], ["Si", 0.5, 0.5, 0.2255], ["Si", 0.6667, 0.8333, 0.2255], ["Si", 0.5, 1.0, 0.2255], ["Si", 0.6667, 0.3333, 0.2255], ["Si", 0.8333, 0.6667, 0.2255], ["Si", 0.8333, 0.1667, 0.2255], ["C", 0.1667, 0.6667, 0.2396], ["C", 0.3333, 0.0, 0.2396], ["C", 0.1667, 0.1667, 0.2396], ["C", 0.3333, 0.5, 0.2396], ["C", 0.5, 0.8333, 0.2396], ["C", 0.5, 0.3333, 0.2396], ["C", 0.6667, 0.6667, 0.2396], ["C", 0.8333, 0.0, 0.2396], ["C", 0.6667, 0.1667, 0.2396], ["C", 0.8333, 0.5, 0.2396], ["C", 0.0, 0.8333, 0.2396], ["C", 0.0, 0.3333, 0.2396], ["H", 0.1667, 0.6667, 0.2636], ["H", 0.3333, 0.0, 0.2636], ["H", 0.1667, 0.1667, 0.2636], ["H", 0.3333, 0.5, 0.2636], ["H", 0.5, 0.8333, 0.2636], ["H", 0.5, 0.3333, 0.2636], ["H", 0.6667, 0.6667, 0.2636], ["H", 0.8333, 0.0, 0.2636], ["H", 0.6667, 0.1667, 0.2636], ["H", 0.8333, 0.5, 0.2636], ["H", 0.0, 0.8333, 0.2636], ["H", 0.0, 0.3333, 0.2636], ["Y", 0.01, 0.8995, 0.8189], ["O", 0.8218, 0.6753, 0.6526], ["O", 0.8413, 0.3758, 0.7633], ["Zr", 0.6639, 0.0939, 0.8642], ["O", 0.0722, 0.4049, 0.8165], ["O", 0.3868, 0.7266, 0.7881], ["Zr", 0.456, 0.3848, 0.859], ["Y", 0.6309, 0.6721, 0.6858], ["O", 0.8506, 0.2756, 0.8584], ["Y", 0.4738, 0.3119, 0.6781], ["O", 0.6524, 0.3499, 0.9611], ["O", 0.5138, 0.381, 0.9046], ["O", 0.475, 0.4911, 0.9622], ["O", 0.6104, 0.8889, 0.8501], ["O", 0.6078, 0.5264, 0.7734], ["O", 0.8116, 0.7462, 0.7187], ["O", 0.9014, 0.5998, 0.8018], ["O", 0.2338, 0.9528, 0.8297], ["O", 0.087, 0.0084, 0.71], ["O", 0.0356, 0.3617, 0.6982], ["Y", 0.287, 0.3275, 0.9285], ["O", 0.4993, 0.0937, 0.8836], ["O", 0.6791, 0.346, 0.6513], ["O", 0.3437, 0.682, 0.9626], ["O", 0.2087, 0.8396, 0.7143], ["Y", 0.4043, 0.809, 0.7404], ["Zr", 0.0749, 0.1657, 0.685], ["Y", 0.1737, 0.6406, 0.8071], ["O", 0.7733, 0.8144, 0.7957], ["Y", 0.663, 0.59, 0.9349], ["O", 0.584, 0.4688, 0.7128], ["Zr", 0.9111, 0.1004, 0.9339], ["O", 0.5011, 0.0131, 0.9613], ["O", 0.89, 0.0872, 0.7115], ["Y", 0.4015, 0.4425, 0.7435], ["O", 0.8462, 0.7358, 0.8483], ["Y", 0.2701, 0.8967, 0.8753], ["O", 0.621, 0.1156, 0.8176], ["Y", 0.5379, 0.854, 0.9348], ["O", 0.9275, 0.9325, 0.9121], ["O", 0.5385, 0.5819, 0.8413], ["Y", 0.2508, 0.511, 0.6793], ["O", 0.3412, 0.6881, 0.6491], ["Y", 0.4178, 0.6702, 0.8691], ["O", 0.1649, 0.8345, 0.6503], ["Y", 0.068, 0.2831, 0.8601], ["Y", 0.8579, 0.9293, 0.7488], ["O", 0.0881, 0.7784, 0.9062], ["O", 0.821, 0.1612, 0.9646], ["O", 0.7532, 0.242, 0.7085], ["O", 0.3242, 0.1345, 0.6494], ["Y", 0.9962, 0.7859, 0.6874], ["Y", 0.4951, 0.1829, 0.9311], ["O", 0.0714, 0.9966, 0.7733], ["Y", 0.8234, 0.3523, 0.8125], ["O", 0.3038, 0.433, 0.8795], ["O", 0.006, 0.0176, 0.9648], ["Y", 0.6168, 0.9036, 0.7983], ["Zr", 0.7085, 0.6036, 0.8134], ["O", 0.9997, 0.4961, 0.9632], ["O", 0.2973, 0.2564, 0.8309], ["O", 0.6848, 0.8286, 0.9631], ["O", 0.6343, 0.9067, 0.7501], ["O", 0.9765, 0.0652, 0.8411], ["O", 0.7349, 0.0325, 0.9038], ["O", 0.8532, 0.6848, 0.9622], ["Zr", 0.3452, 0.9569, 0.678], ["O", 0.8427, 0.1936, 0.6501], ["O", 0.0317, 0.5111, 0.6482], ["O", 0.1518, 0.323, 0.9638], ["O", 0.423, 0.6244, 0.7144], ["O", 0.3223, 0.169, 0.9624], ["O", 0.3595, 0.9768, 0.7682], ["O", 0.3319, 0.2277, 0.7673], ["O", 0.3983, 0.1229, 0.7071], ["Zr", 0.0966, 0.9339, 0.933], ["O", 0.8996, 0.1383, 0.7741], ["Y", 0.1262, 0.2301, 0.7909], ["O", 0.0609, 0.2458, 0.9081], ["O", 0.5182, 0.0248, 0.6481], ["Y", 0.7873, 0.8656, 0.8741], ["O", 0.6127, 0.3758, 0.8299], ["O", 0.5979, 0.712, 0.9034], ["O", 0.4899, 0.5041, 0.6517], ["Y", 0.4126, 0.1379, 0.8059], ["Y", 0.7698, 0.5258, 0.7422], ["O", 0.0052, 0.0093, 0.6518], ["Zr", 0.2473, 0.0371, 0.7413], ["O", 0.2786, 0.3156, 0.7004], ["Y", 0.1565, 0.6576, 0.9363], ["O", 0.2572, 0.082, 0.9081], ["O", 0.6723, 0.8482, 0.6527], ["O", 0.1636, 0.3203, 0.6486], ["O", 0.2471, 0.7014, 0.8496], ["O", 0.355, 0.7766, 0.9043], ["Y", 0.6918, 0.0359, 0.6835], ["O", 0.9148, 0.5595, 0.7039], ["Zr", 0.9299, 0.2776, 0.74], ["Zr", 0.8687, 0.3927, 0.6774], ["O", 0.1691, 0.8365, 0.964], ["O", 0.1533, 0.3707, 0.7542], ["O", 0.4771, 0.9048, 0.698]]}, "structure_after_r2scan": {"lattice_angstrom": [[9.228, 5.328, 0.0], [-9.228, 5.328, 0.0], [0.0, 0.0, 44.658]], "sites_fractional": [["Si", 0.0074, 0.5026, 0.6123], ["Si", 0.1643, 0.8309, 0.6131], ["Si", 0.9988, 0.9994, 0.6143], ["Si", 0.1647, 0.3273, 0.6121], ["Si", 0.3348, 0.6727, 0.6137], ["Si", 0.3284, 0.1568, 0.6134], ["Si", 0.4954, 0.4987, 0.6148], ["Si", 0.6667, 0.8344, 0.6155], ["Si", 0.5044, 0.0036, 0.6121], ["Si", 0.67, 0.3349, 0.6141], ["Si", 0.8298, 0.6661, 0.6158], ["Si", 0.836, 0.171, 0.6132], ["C", 0.1685, 0.6691, 0.5986], ["C", 0.3332, 0.9959, 0.5989], ["C", 0.166, 0.1623, 0.599], ["C", 0.3315, 0.5003, 0.6003], ["C", 0.5034, 0.8357, 0.5997], ["C", 0.4986, 0.3314, 0.6015], ["C", 0.664, 0.6656, 0.6011], ["C", 0.8329, 0.0008, 0.6006], ["C", 0.6696, 0.1703, 0.599], ["C", 0.8358, 0.5021, 0.6007], ["C", 0.9971, 0.8318, 0.6006], ["C", 0.0016, 0.3334, 0.5986], ["Si", 0.1671, 0.6673, 0.5569], ["Si", 0.333, 0.9988, 0.557], ["Si", 0.1663, 0.1654, 0.5571], ["Si", 0.3331, 0.5003, 0.5576], ["Si", 0.5008, 0.8336, 0.5574], ["Si", 0.4997, 0.333, 0.5579], ["Si", 0.6661, 0.6666, 0.558], ["Si", 0.8329, 0.9999, 0.5578], ["Si", 0.6674, 0.1676, 0.557], ["Si", 0.8337, 0.5007, 0.5578], ["Si", 0.9991, 0.8328, 0.5578], ["Si", 0.0001, 0.3331, 0.5568], ["C", 0.1667, 0.5, 0.5433], ["C", 0.3333, 0.8333, 0.5433], ["C", 0.1667, 1.0, 0.5433], ["C", 0.3333, 0.3333, 0.5433], ["C", 0.5, 0.6667, 0.5433], ["C", 0.5, 0.1667, 0.5433], ["C", 0.6667, 0.5, 0.5433], ["C", 0.8333, 0.8333, 0.5433], ["C", 0.6667, 1.0, 0.5433], ["C", 0.8333, 0.3333, 0.5433], ["C", 0.0, 0.6667, 0.5433], ["C", 0.0, 0.1667, 0.5433], ["Si", 0.1667, 0.5, 0.5009], ["Si", 0.3333, 0.8333, 0.5009], ["Si", 0.1667, 1.0, 0.5009], ["Si", 0.3333, 0.3333, 0.5009], ["Si", 0.5, 0.6667, 0.5009], ["Si", 0.5, 0.1667, 0.5009], ["Si", 0.6667, 0.5, 0.5009], ["Si", 0.8333, 0.8333, 0.5009], ["Si", 0.6667, 1.0, 0.5009], ["Si", 0.8333, 0.3333, 0.5009], ["Si", 0.0, 0.6667, 0.5009], ["Si", 0.0, 0.1667, 0.5009], ["C", 0.1667, 0.6667, 0.4868], ["C", 0.3333, 0.0, 0.4868], ["C", 0.1667, 0.1667, 0.4868], ["C", 0.3333, 0.5, 0.4868], ["C", 0.5, 0.8333, 0.4868], ["C", 0.5, 0.3333, 0.4868], ["C", 0.6667, 0.6667, 0.4868], ["C", 0.8333, 0.0, 0.4868], ["C", 0.6667, 0.1667, 0.4868], ["C", 0.8333, 0.5, 0.4868], ["C", 0.0, 0.8333, 0.4868], ["C", 0.0, 0.3333, 0.4868], ["Si", 0.1667, 0.6667, 0.4445], ["Si", 0.3333, 0.0, 0.4445], ["Si", 0.1667, 0.1667, 0.4445], ["Si", 0.3333, 0.5, 0.4445], ["Si", 0.5, 0.8333, 0.4445], ["Si", 0.5, 0.3333, 0.4445], ["Si", 0.6667, 0.6667, 0.4445], ["Si", 0.8333, 0.0, 0.4445], ["Si", 0.6667, 0.1667, 0.4445], ["Si", 0.8333, 0.5, 0.4445], ["Si", 0.0, 0.8333, 0.4445], ["Si", 0.0, 0.3333, 0.4445], ["C", 1.0, 0.5, 0.4305], ["C", 0.1667, 0.8333, 0.4305], ["C", 0.0, 0.0, 0.4305], ["C", 0.1667, 0.3333, 0.4305], ["C", 0.3333, 0.6667, 0.4305], ["C", 0.3333, 0.1667, 0.4305], ["C", 0.5, 0.5, 0.4305], ["C", 0.6667, 0.8333, 0.4305], ["C", 0.5, 1.0, 0.4305], ["C", 0.6667, 0.3333, 0.4305], ["C", 0.8333, 0.6667, 0.4305], ["C", 0.8333, 0.1667, 0.4305], ["Si", 1.0, 0.5, 0.3881], ["Si", 0.1667, 0.8333, 0.3881], ["Si", 0.0, 0.0, 0.3881], ["Si", 0.1667, 0.3333, 0.3881], ["Si", 0.3333, 0.6667, 0.3881], ["Si", 0.3333, 0.1667, 0.3881], ["Si", 0.5, 0.5, 0.3881], ["Si", 0.6667, 0.8333, 0.3881], ["Si", 0.5, 1.0, 0.3881], ["Si", 0.6667, 0.3333, 0.3881], ["Si", 0.8333, 0.6667, 0.3881], ["Si", 0.8333, 0.1667, 0.3881], ["C", 0.1667, 0.6667, 0.374], ["C", 0.3333, 0.0, 0.374], ["C", 0.1667, 0.1667, 0.374], ["C", 0.3333, 0.5, 0.374], ["C", 0.5, 0.8333, 0.374], ["C", 0.5, 0.3333, 0.374], ["C", 0.6667, 0.6667, 0.374], ["C", 0.8333, 0.0, 0.374], ["C", 0.6667, 0.1667, 0.374], ["C", 0.8333, 0.5, 0.374], ["C", 0.0, 0.8333, 0.374], ["C", 0.0, 0.3333, 0.374], ["H", 0.1667, 0.6667, 0.35], ["H", 0.3333, 0.0, 0.35], ["H", 0.1667, 0.1667, 0.35], ["H", 0.3333, 0.5, 0.35], ["H", 0.5, 0.8333, 0.35], ["H", 0.5, 0.3333, 0.35], ["H", 0.6667, 0.6667, 0.35], ["H", 0.8333, 0.0, 0.35], ["H", 0.6667, 0.1667, 0.35], ["H", 0.8333, 0.5, 0.35], ["H", 0.0, 0.8333, 0.35], ["H", 0.0, 0.3333, 0.35], ["Si", 0.9919, 0.493, 0.0007], ["Si", 0.166, 0.8296, 0.0007], ["Si", 0.0029, 0.0034, 0.0009], ["Si", 0.1659, 0.3361, 0.9997], ["Si", 0.3316, 0.6645, 0.0016], ["Si", 0.3325, 0.1679, 1.0], ["Si", 0.4968, 0.501, 0.0], ["Si", 0.6733, 0.8369, 0.0008], ["Si", 0.4998, 0.9971, 0.9983], ["Si", 0.6617, 0.3333, 0.9972], ["Si", 0.8351, 0.6677, 0.9988], ["Si", 0.8336, 0.1685, 0.0006], ["C", 0.1635, 0.6632, 0.0145], ["C", 0.3336, 0.9992, 0.013], ["C", 0.1676, 0.1689, 0.014], ["C", 0.3323, 0.4999, 0.0148], ["C", 0.5019, 0.8333, 0.0135], ["C", 0.4986, 0.3342, 0.0135], ["C", 0.6678, 0.667, 0.0134], ["C", 0.8363, 0.0027, 0.0148], ["C", 0.6643, 0.1672, 0.0124], ["C", 0.8281, 0.4986, 0.0134], ["C", 0.0007, 0.8343, 0.0136], ["C", 0.999, 0.3321, 0.0148], ["Si", 0.1658, 0.6657, 0.0565], ["Si", 0.3337, 1.0, 0.0559], ["Si", 0.1668, 0.1673, 0.0563], ["Si", 0.333, 0.4996, 0.0566], ["Si", 0.5006, 0.8336, 0.0562], ["Si", 0.5001, 0.3336, 0.0559], ["Si", 0.6669, 0.6664, 0.056], ["Si", 0.8341, 0.0006, 0.0567], ["Si", 0.6659, 0.1671, 0.0555], ["Si", 0.8315, 0.4993, 0.0558], ["Si", 0.9998, 0.8332, 0.0562], ["Si", 1.0, 0.333, 0.0565], ["C", 0.1667, 0.5, 0.0704], ["C", 0.3333, 0.8333, 0.0704], ["C", 0.1667, 1.0, 0.0704], ["C", 0.3333, 0.3333, 0.0704], ["C", 0.5, 0.6667, 0.0704], ["C", 0.5, 0.1667, 0.0704], ["C", 0.6667, 0.5, 0.0704], ["C", 0.8333, 0.8333, 0.0704], ["C", 0.6667, 1.0, 0.0704], ["C", 0.8333, 0.3333, 0.0704], ["C", 0.0, 0.6667, 0.0704], ["C", 0.0, 0.1667, 0.0704], ["Si", 0.1667, 0.5, 0.1128], ["Si", 0.3333, 0.8333, 0.1128], ["Si", 0.1667, 1.0, 0.1128], ["Si", 0.3333, 0.3333, 0.1128], ["Si", 0.5, 0.6667, 0.1128], ["Si", 0.5, 0.1667, 0.1128], ["Si", 0.6667, 0.5, 0.1128], ["Si", 0.8333, 0.8333, 0.1128], ["Si", 0.6667, 1.0, 0.1128], ["Si", 0.8333, 0.3333, 0.1128], ["Si", 0.0, 0.6667, 0.1128], ["Si", 0.0, 0.1667, 0.1128], ["C", 0.1667, 0.6667, 0.1269], ["C", 0.3333, 0.0, 0.1269], ["C", 0.1667, 0.1667, 0.1269], ["C", 0.3333, 0.5, 0.1269], ["C", 0.5, 0.8333, 0.1269], ["C", 0.5, 0.3333, 0.1269], ["C", 0.6667, 0.6667, 0.1269], ["C", 0.8333, 0.0, 0.1269], ["C", 0.6667, 0.1667, 0.1269], ["C", 0.8333, 0.5, 0.1269], ["C", 0.0, 0.8333, 0.1269], ["C", 0.0, 0.3333, 0.1269], ["Si", 0.1667, 0.6667, 0.1692], ["Si", 0.3333, 0.0, 0.1692], ["Si", 0.1667, 0.1667, 0.1692], ["Si", 0.3333, 0.5, 0.1692], ["Si", 0.5, 0.8333, 0.1692], ["Si", 0.5, 0.3333, 0.1692], ["Si", 0.6667, 0.6667, 0.1692], ["Si", 0.8333, 0.0, 0.1692], ["Si", 0.6667, 0.1667, 0.1692], ["Si", 0.8333, 0.5, 0.1692], ["Si", 0.0, 0.8333, 0.1692], ["Si", 0.0, 0.3333, 0.1692], ["C", 1.0, 0.5, 0.1831], ["C", 0.1667, 0.8333, 0.1831], ["C", 0.0, 0.0, 0.1831], ["C", 0.1667, 0.3333, 0.1831], ["C", 0.3333, 0.6667, 0.1831], ["C", 0.3333, 0.1667, 0.1831], ["C", 0.5, 0.5, 0.1831], ["C", 0.6667, 0.8333, 0.1831], ["C", 0.5, 1.0, 0.1831], ["C", 0.6667, 0.3333, 0.1831], ["C", 0.8333, 0.6667, 0.1831], ["C", 0.8333, 0.1667, 0.1831], ["Si", 1.0, 0.5, 0.2255], ["Si", 0.1667, 0.8333, 0.2255], ["Si", 0.0, 0.0, 0.2255], ["Si", 0.1667, 0.3333, 0.2255], ["Si", 0.3333, 0.6667, 0.2255], ["Si", 0.3333, 0.1667, 0.2255], ["Si", 0.5, 0.5, 0.2255], ["Si", 0.6667, 0.8333, 0.2255], ["Si", 0.5, 1.0, 0.2255], ["Si", 0.6667, 0.3333, 0.2255], ["Si", 0.8333, 0.6667, 0.2255], ["Si", 0.8333, 0.1667, 0.2255], ["C", 0.1667, 0.6667, 0.2396], ["C", 0.3333, 0.0, 0.2396], ["C", 0.1667, 0.1667, 0.2396], ["C", 0.3333, 0.5, 0.2396], ["C", 0.5, 0.8333, 0.2396], ["C", 0.5, 0.3333, 0.2396], ["C", 0.6667, 0.6667, 0.2396], ["C", 0.8333, 0.0, 0.2396], ["C", 0.6667, 0.1667, 0.2396], ["C", 0.8333, 0.5, 0.2396], ["C", 0.0, 0.8333, 0.2396], ["C", 0.0, 0.3333, 0.2396], ["H", 0.1667, 0.6667, 0.2636], ["H", 0.3333, 0.0, 0.2636], ["H", 0.1667, 0.1667, 0.2636], ["H", 0.3333, 0.5, 0.2636], ["H", 0.5, 0.8333, 0.2636], ["H", 0.5, 0.3333, 0.2636], ["H", 0.6667, 0.6667, 0.2636], ["H", 0.8333, 0.0, 0.2636], ["H", 0.6667, 0.1667, 0.2636], ["H", 0.8333, 0.5, 0.2636], ["H", 0.0, 0.8333, 0.2636], ["H", 0.0, 0.3333, 0.2636], ["Y", 0.9789, 0.8349, 0.8162], ["O", 0.8188, 0.667, 0.6528], ["O", 0.8669, 0.3665, 0.7665], ["Zr", 0.6224, 0.0316, 0.8652], ["O", 0.0531, 0.3358, 0.8184], ["O", 0.3352, 0.6517, 0.7831], ["Zr", 0.4262, 0.3347, 0.8596], ["Y", 0.6308, 0.6577, 0.6861], ["O", 0.8184, 0.1948, 0.856], ["Y", 0.4741, 0.2971, 0.6786], ["O", 0.6408, 0.3318, 0.96], ["O", 0.4832, 0.3272, 0.9042], ["O", 0.4931, 0.5078, 0.9632], ["O", 0.5683, 0.8262, 0.8526], ["O", 0.5882, 0.4864, 0.7731], ["O", 0.8085, 0.7345, 0.7202], ["O", 0.8844, 0.6058, 0.7934], ["O", 0.2034, 0.9063, 0.8303], ["O", 0.0935, 0.9939, 0.7073], ["O", 0.039, 0.3509, 0.698], ["Y", 0.2409, 0.2606, 0.929], ["O", 0.4592, 0.0483, 0.881], ["O", 0.6798, 0.3398, 0.6516], ["O", 0.3284, 0.6644, 0.9648], ["O", 0.2036, 0.8168, 0.7134], ["Y", 0.3849, 0.7828, 0.7399], ["Zr", 0.0751, 0.1505, 0.6846], ["Y", 0.1293, 0.5615, 0.8049], ["O", 0.7346, 0.7681, 0.7985], ["Y", 0.6497, 0.5279, 0.9333], ["O", 0.5848, 0.4564, 0.7129], ["Zr", 0.8563, 0.0367, 0.9353], ["O", 0.496, 0.9864, 0.961], ["O", 0.8864, 0.0665, 0.7129], ["Y", 0.3941, 0.4214, 0.7431], ["O", 0.8191, 0.6689, 0.8486], ["Y", 0.2324, 0.8427, 0.8755], ["O", 0.5807, 0.0405, 0.8173], ["Y", 0.51, 0.7878, 0.9352], ["O", 0.8712, 0.8625, 0.9128], ["O", 0.5079, 0.535, 0.8413], ["Y", 0.2554, 0.4993, 0.6779], ["O", 0.3364, 0.6851, 0.6498], ["Y", 0.3778, 0.6098, 0.8705], ["O", 0.1617, 0.8282, 0.6503], ["Y", 0.04, 0.2059, 0.8614], ["Y", 0.823, 0.8979, 0.7531], ["O", 0.05, 0.7151, 0.9064], ["O", 0.8359, 0.1624, 0.9641], ["O", 0.7559, 0.2298, 0.7094], ["O", 0.3184, 0.1285, 0.6497], ["Y", 0.992, 0.7686, 0.6875], ["Y", 0.4655, 0.1339, 0.9312], ["O", 0.0486, 0.9639, 0.7727], ["Y", 0.8074, 0.2235, 0.8066], ["O", 0.2683, 0.3736, 0.8807], ["O", 0.0083, 0.008, 0.9632], ["Y", 0.5499, 0.8075, 0.8021], ["Zr", 0.6813, 0.5441, 0.8139], ["O", 0.9765, 0.4785, 0.9648], ["O", 0.2614, 0.2029, 0.8324], ["O", 0.6946, 0.8538, 0.964], ["O", 0.606, 0.8732, 0.7562], ["O", 0.9377, 0.9883, 0.8434], ["O", 0.685, 0.9791, 0.9054], ["O", 0.8423, 0.6755, 0.9616], ["Zr", 0.3431, 0.9397, 0.6781], ["O", 0.8395, 0.1867, 0.6502], ["O", 0.0264, 0.5048, 0.6487], ["O", 0.1702, 0.3425, 0.9634], ["O", 0.4197, 0.6063, 0.714], ["O", 0.3303, 0.1686, 0.9631], ["O", 0.3361, 0.9399, 0.7682], ["O", 0.3186, 0.1963, 0.7676], ["O", 0.3959, 0.1045, 0.7077], ["Zr", 0.0384, 0.8616, 0.9332], ["O", 0.8855, 0.1179, 0.7754], ["Y", 0.1216, 0.1918, 0.7907], ["O", 0.0202, 0.1733, 0.9093], ["O", 0.5167, 0.0185, 0.6488], ["Y", 0.752, 0.8001, 0.8718], ["O", 0.5729, 0.324, 0.8295], ["O", 0.5642, 0.6523, 0.9038], ["O", 0.4836, 0.4931, 0.6523], ["Y", 0.3867, 0.0861, 0.8078], ["Y", 0.7744, 0.5158, 0.7448], ["O", 0.9977, 0.0018, 0.6512], ["Zr", 0.2375, 0.0141, 0.7408], ["O", 0.2782, 0.3001, 0.7001], ["Y", 0.1401, 0.6185, 0.9378], ["O", 0.2153, 0.019, 0.9118], ["O", 0.6684, 0.8375, 0.6528], ["O", 0.1597, 0.3087, 0.6485], ["O", 0.2212, 0.6505, 0.8461], ["O", 0.328, 0.7315, 0.9037], ["Y", 0.6912, 0.023, 0.6825], ["O", 0.9102, 0.5441, 0.7051], ["Zr", 0.9354, 0.2618, 0.7385], ["Zr", 0.866, 0.3805, 0.6775], ["O", 0.1578, 0.8133, 0.9636], ["O", 0.1468, 0.3397, 0.7548], ["O", 0.4794, 0.893, 0.6992]]}, "definitions": "The barrier for holes is the channel's valence edge less the insulator's, and that for electrons is the insulator's conduction edge less the channel's. By our own rule, the glass's valence edge passes over one filled level for every 20 anions, which in oxides usually puts it 0.2 to 0.7 eV under the highest, and with nitrogen can put it further. Its conduction edge passes over up to as many empty levels that are spread over fewer than ten atoms.", "notes_on_the_results": {"caveats": ["Half or more of this design's stacks partly crystallised, so its mean barriers aren't those of a wholly amorphous insulator."]}, "run_times": ["r²SCAN and HSE06 on the channel's crystal (8 atoms): 8 s on 16 vCPUs (Intel Xeon).", "melt, quench and vibrations of the glass with PET-MAD, 6 runs (98 atoms): 1,967 to 2,085 s each on 4 vCPUs (AMD EPYC).", "r²SCAN relaxation of the glass in the DFT code, 6 runs (98 atoms): 103 to 769 s each on 16 vCPUs (AMD EPYC, Intel Xeon).", "levels of the glass in the DFT code, once with HSE06 and twice with dielectric-dependent PBE0, 6 runs (98 atoms): 238 to 758 s each on 16 vCPUs (AMD EPYC, Intel Xeon).", "melt and quench of the insulator on the channel with PET-MAD, 10 runs (270 atoms): 672 to 1,290 s each on 16 vCPUs (AMD EPYC, Intel Xeon).", "r²SCAN relaxation of the stack in the DFT code, 10 runs (366 atoms): 202 to 340 s each on 16 vCPUs (Intel Xeon)."]}